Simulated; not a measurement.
{"formula": "CsTlCoCl4", "space_group": "P2_1/m", "property": "magnetic ground state among collinear orders", "method": {"name": "r²SCAN+U+rVV10 (U = 2.3 eV on Co)", "program": "dft", "known_error": "On oxides and halides with a U in our tests, it told rightly whether a magnet has a net moment or is an antiferromagnet in 158 of 184, missed measured ordered moments by 0.3 μB on average, and gave an order to 10 of 11 that really have none. Its competing phases and elements may have used any of our builds. Put on one zero, their energies agreed within 0.13 meV per atom in nine of ten, but about one magnetic run in fifty ended in another state."}, "notes": ["The moments are spins alone, and a site's is that within a sphere whose radius is about 0.4 of its atom's shortest bond.", "A label such as Cl1 counts that element's sites, in the structure's order.", "The values with spin–orbit coupling rest on a further run, with no atom moved and the spins started along c. All the others leave it out.", "In our tests on five chlorides and bromides, the gap in r²SCAN with a U was up to 1.5 eV too narrow."], "caution": "Some of these results are doubtful; see the notes after them.", "values": {"magnetic_order": "antiferromagnetic", "kind_of_order_is_decided_in_this_method": true, "net_moment_μB_per_formula_unit": 0.0, "site_moments_μB": {"Co": [2.56, -2.56], "Cl1": [0.04, -0.04], "Cl2": [0.05, -0.05], "Cl3": [0.05, -0.05]}, "with_spin_orbit": {"sizes_of_spin_moments_μB": {"Co": 2.56}}, "without_it_on_the_same_k_points": {"sizes_of_spin_moments_μB": {"Co": 2.56}}, "list_of_orders": [{"order": "the ground state's order (spins opposed in half of the Co–Co pairs at 5.89 Å, half at 6.31 Å and all at 6.40 Å)", "energy_meV_per_magnetic_atom": -1.3}, {"order": "spins opposed in half of the Co–Co pairs at 5.89 Å, half at 6.31 Å and none at 6.40 Å", "energy_meV_per_magnetic_atom": -1.1}, {"order": "spins opposed in none of the Co–Co pairs at 5.89 Å, all at 6.31 Å and all at 6.40 Å", "energy_meV_per_magnetic_atom": -0.5}, {"order": "spins opposed in all of the Co–Co pairs at 5.89 Å, all at 6.31 Å and none at 6.40 Å", "energy_meV_per_magnetic_atom": -0.4}, {"order": "parallel spins", "energy_meV_per_magnetic_atom": 0}]}, "structure": {"cell": {"a": 6.4, "b": 7.083, "c": 9.514, "beta": 105.34}, "sites": [["Cs", "2e", 0.256, 0.25, 0.4001], ["Tl", "2e", 0.6645, 0.25, 0.9799], ["Co", "2e", 0.1138, 0.25, 0.7843], ["Cl", "2e", 0.1694, 0.25, 0.0323], ["Cl", "2e", 0.7595, 0.25, 0.6633], ["Cl", "4f", 0.2765, -0.0103, 0.7253]], "relaxed_in": "r²SCAN+U+rVV10 (U = 2.3 eV on Co)", "starting_structure": "a calculated one from the Alexandria database"}, "ground_state": {"method": "r²SCAN+U+rVV10", "program": "dft", "energy_above_hull_meV_per_atom": 13}, "notes_on_the_results": {"notes": ["By their coarse meshes of k-points, the list's energies can be several meV off.", "Spins are opposed in half of the Co–Co pairs at 5.89 Å and in half at 6.31 Å. The spins form (1 1 −2) layers 1.5 to 2.2 Å apart, two up and two down.", "This is the lowest state found from 16 collinear starts. The list's distances and energies, per Co, are from rougher runs with fewer k-points, on the structure relaxed from parallel spins. With the full k-points, and relaxed only where that promised a gain, this state lies 1.2 meV per Co below parallel spins. Relaxing this order promised next to no gain, so its structure is the one to which the parallel start relaxed. The list leaves out further states, from −0.4 up.", "The electrons with a U may settle in several states, and this is the lowest that a search found in this cell."]}}